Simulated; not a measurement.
{"formula": "Fr2LiSmI6", "space_group": "Fm-3m", "property": "refractive index and optical absorption", "method": {"name": "r²SCAN+rVV10 by independent particles, moved to HSE06's gap, without excitons, local fields, phonons or spin–orbit coupling", "program": "our DFT code", "known_error": "We have no test with 4f electrons held in the core, and in our tests on 54 other crystals with direct gaps over 1.2 eV, it missed the refractive index measured below the gap by 3% on average."}, "notes": ["If p, d or f levels of I form a band edge, spin–orbit coupling mixes them, which can brighten a weak or forbidden transition, though not one that parity forbids. The 4f electrons of Sm are held in the core, so every transition from or to them is missing, and the real crystal can absorb light below these onsets.", "The onsets share the error of HSE06's gap. In our tests on six semiconductors with 4f electrons in the core, HSE06's gap was narrower than the measured one, mostly an edge of absorption, by 0.35 eV on average and by up to 0.6.", "The remaining notes are on the crystal's structure and ground state.", "Nearly all the compounds of Fr from which the hull is built are copies of like elements' compounds, so a missing competing phase is likelier than usual.", "Sm is calculated as trivalent, with its 4f electrons held in the core, so their moment and levels are left out. Its PAW file is pslibrary's, regenerated with an added f projector that was set by agreement with VASP.", "Sm's empty 4f level may really lie below the conduction band, and narrow the gap.", "The gap in r²SCAN+rVV10 is usually too narrow, unless a real 4f level lies inside it.", "With spin–orbit coupling a gap in r²SCAN+rVV10 is usually too narrow, so it needn't be nearer the real one than the gap without.", "The ground state's values with spin–orbit coupling are our DFT code's without it, plus the changes that VASP finds in r²SCAN, since our DFT code can't add it with our PAW files that hold 4f electrons in the core."], "caution": "Some of these results are doubtful; see the notes after them.", "values": {"refractive_index_at_long_wavelengths": 1.97, "electronic_permittivity": 3.89, "refractive_index_at_589_nm": 2.04, "abbe_number": 18, "onset_of_direct_absorption_at_1_per_μm_eV": 4.1, "onset_above_band_gap_eV": 0.17, "onset_of_direct_absorption_at_10_per_μm_eV": 4.29, "direct_absorption_at_589_nm_per_μm": 0, "efficiency_of_an_ideal_solar_cell_0.5_μm_thick_by_direct_absorption_percent": 0.0}, "structure": {"cell": {"a": 11.98}, "sites": [["Fr", "8c", 0.25, 0.25, 0.25], ["Li", "4a", 0, 0, 0], ["Sm", "4b", 0.5, 0.5, 0.5], ["I", "24e", 0.2456, 0, 0]], "relaxed_in": "r²SCAN+rVV10", "starting_structure": "a guess, made by putting other elements into another crystal's structure, with its cell estimated from like compounds, by learned potentials and a fit to DFT's volumes"}, "ground_state": {"method": "r²SCAN+rVV10", "program": "our DFT code", "energy_above_hull_meV_per_atom": 0, "magnetic_order_without_4f_moments": "none"}, "notes_on_the_results": {"notes": ["Every transition is moved up by 0.57 eV, which makes the least direct gap 3.93 eV, as in HSE06. That is also its band gap.", "The transition across r²SCAN+rVV10's least direct gap, at Γ, is forbidden or nearly so: its Kane energy 2|p|²/m is under 0.01 eV. The first transition at that point whose mean Kane energy is 1 eV or more lies 0.25 eV higher.", "Up to 11 eV, the mean ε₂, smoothed by 0.1 eV, has peaks of 5.0 at 4.6 eV, 7.0 at 7.2 eV and 3.6 at 10.1 eV.", "Spin–orbit coupling, which is left out, narrows the least direct gap by an estimated 0.25 eV, and may move the onsets by as much.", "The remaining notes are on the crystal's structure and ground state.", "The ground state's band edges weren't searched for again with spin–orbit coupling, so its gap with that may be too wide."]}, "run_times": {"this_property": ["Our DFT code, HSE06 single point with band energies (10 atoms, 16 k-points, bands at 2 k-points): 60 s on 32 vCPUs (Intel Xeon).", "Our DFT code, r²SCAN+rVV10 single point with independent-particle optics, 2 runs (10 atoms, 4×4×4 k-mesh): 65 s (1 k-point for the optics, 33 empty bands) and 5.1 min (77 empty bands, k·p interpolation between the k-points) on 4 vCPUs (Intel Xeon).", "Together these used 57 vCPU-minutes."]}}